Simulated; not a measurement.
{"title": "Self-diffusion of Ni in NiSi, by Ni vacancies", "series": ["Guests in NiSi, on the Ni site"], "method": "Plane-wave PAW DFT in our DFT code, in a neutral periodic cell of the ideal crystal, of fixed size, at 0 K, with no zero-point energy or spin–orbit coupling. The learned potential PET-MAD-S 1.6 proposed starting structures, and gives none of the values. r²SCAN relaxed them with quicker settings: a 2×2×2 k-mesh, a smearing of 0.2 eV, coarser grids, larger cores for a host's late metals, and plane waves that fade out around 390 eV. r²SCAN's energies are single points at those structures, on a 6×6×6 mesh (interpolated from a coarser one) with that cutoff at 510 eV and a search for lower electronic and magnetic states, and are extrapolated from a smearing of 0.1 eV to none. PBEsol, RPBE and optB86b-vdW gave single points on the coarse mesh, with spin only where r²SCAN has moments and with those structures stretched to each one's own lattice, and take r²SCAN's correction for the mesh.", "search": "The potential found 19 forms and tried 52 paths between them. r²SCAN then made 15 relaxations, screened the saddles that could matter by single points, and made 11 climbing-image elastic bands, from bent starts. No saddle's vibrations were calculated. The search allows one vacancy, within 4.8 Å of the guest, and at most one host atom on a wrong site, so it leaves out clusters of vacancies. This is diffusion through the perfect lattice, while in a real film grain boundaries are often much faster.", "definitions": "The guest is one marked atom of the host's. The migration barrier is the highest saddle of the lowest path found on which the guest can travel without end, over the defect's lowest form. The activation energy also has the cost of making the vacancy. A removed host atom goes to a reservoir at either of two limits. Each is where the host meets that pure element (face-centred cubic Ni, whose atoms' moments, in μB, are 0.7 in r²SCAN, 0.6 in PBEsol, 0.7 in RPBE and 0.6 in optB86b-vdW; diamond-cubic Si) or, if that comes first, where the other element's vacancies cost nothing. Each method has its own limits, which are named as in r²SCAN. These are outer bounds, which ignore antisites, the host's other compounds and any that the guest would form. A relaxation volume is by how much the defect would swell the crystal at a fixed shape (which the bulk modulus also assumes), and directions are on the conventional cell's three axes.", "known_errors": "Against measurements, the main method's activation energies with equilibrium vacancies, taken at a pure element's chemical potential or midway between the two and not at these records' narrower limits, were 51% off on average (2.25 eV, and at worst 101% too high, for Mo in MoSi₂) for 10 cases in TiC, ZrC, NbC, NiAl, MoSi₂, TiSi₂, CoSi₂ and TiN, and 9 were too high. That misses our mark for the values. The other functionals erred alike. The cell's size and the search's limits explain a part. The rest, which wasn't tested, is probably that real samples are off stoichiometry, and diffuse by clusters of defects or along boundaries. So diffusion in a real film may be many decades faster. The barrier wasn't checked apart from the other terms. In tests, a final mesh 1.6 times as dense moved 9 barriers by 0.01 eV on average (0.4% of their size, and 0.03 eV at most), and 21 vacancies' formation energies by 0.03 eV on average (1.4% of their size, and 0.13 eV at most). Cells of twice the size moved 14 barriers by 0.09 eV on average (3.0% of their size, and 0.39 eV at most), and 12 vacancies' formation energies by 0.07 eV on average (2.3% of their size, and 0.29 eV at most). VASP in our DFT code's place moved 7 barriers by 0.01 eV on average (0.3% of their size, and 0.02 eV at most), and 4 vacancies' formation energies by 0.01 eV on average (0.3% of their size, and 0.02 eV at most). The search can miss a lower path or form. Of 53 routes that a test searched again, twice as hard and with other potentials, 4 ended with a saddle or a resting form over 0.1 eV lower, and 2 with one that much higher, by up to 23% of the barrier. ", "doubts": ["Some of these results are doubtful; see the notes after them."], "host": {"name": "NiSi", "structure": "MnP type", "space_group": "Pnma (62)", "r²SCAN lattice constants, Å": [5.113, 3.343, 5.57], "r²SCAN bulk modulus, GPa": 182, "supercell": "96 sites, at least 11.14 Å from their images", "formation energy, eV per atom": {"r²SCAN": -0.47, "PBEsol": -0.59, "RPBE": -0.46, "optB86b-vdW": -0.49}, "r²SCAN mean Bader charges, e": {"Ni": -0.53, "Si": 0.53}, "r²SCAN chemical potentials, in eV from the pure elements'": {"Ni-rich": {"Ni": 0.0, "Si": -0.95}, "Si-rich": {"Ni": -0.95, "Si": 0.0}}}, "values": {"migration barrier, eV": {"r²SCAN": 2.54, "PBEsol": 2.48, "RPBE": 2.29, "optB86b-vdW": 2.43}, "vacancy's formation energy, eV": {"against pure Ni": {"r²SCAN": 2.06, "PBEsol": 2.07, "RPBE": 1.89, "optB86b-vdW": 1.93}, "Ni-rich": {"r²SCAN": 2.06, "PBEsol": 2.07, "RPBE": 1.89, "optB86b-vdW": 1.93}, "Si-rich": {"r²SCAN": 1.11, "PBEsol": 0.89, "RPBE": 0.97, "optB86b-vdW": 0.95}}, "activation energy with equilibrium vacancies, eV": {"Ni-rich": {"r²SCAN": 4.6, "PBEsol": 4.55, "RPBE": 4.18, "optB86b-vdW": 4.36}, "Si-rich": {"r²SCAN": 3.65, "PBEsol": 3.37, "RPBE": 3.26, "optB86b-vdW": 3.38}}, "directions": "That barrier is for travel in all three dimensions.", "agreement": "r²SCAN, PBEsol, RPBE and optB86b-vdW put the migration barrier from 2.29 to 2.54 eV, a spread of 10% of r²SCAN's value."}, "rates": {"about": "Each is log₁₀ of a rate in s⁻¹, as ν exp(−E/kT) with that functional's energy. ν is 5.3 THz, the frequency in a sine-shaped well of the limiting hop's r²SCAN height, length and mass. That leaves out the entropy and the number of equivalent hops, which can add two or more decades, and an error of 0.1 eV is 0.75 decades at 400 °C.", "one vacancy's passages over the highest saddle": {"100 °C": {"r²SCAN": -21.5, "PBEsol": -20.8, "RPBE": -18.2, "optB86b-vdW": -20.1}, "400 °C": {"r²SCAN": -6.3, "PBEsol": -5.9, "RPBE": -4.4, "optB86b-vdW": -5.5}, "800 °C": {"r²SCAN": 0.8, "PBEsol": 1.1, "RPBE": 2.0, "optB86b-vdW": 1.3}}}, "the lowest form, in r²SCAN": {"form": "The guest is on a site of Ni, 0.04 Å from its centre. Empty site: Ni (4.1 Å from the guest).", "guest's nearest atoms' distances, Å": {"Si": [2.27, 2.3, 2.36, 2.37, 2.38, 2.41], "Ni": [2.62, 2.66, 2.68, 2.73]}, "guest's Bader charge, e": -0.49, "guest's Bader volume, Å³": 12.1, "guest's moment, μB": 0.0, "relaxation volume, Å³": -4.3, "atoms around the guest (x y z from it, Å)": "Si 1.66 0.04 1.54; Si 0.93 1.69 -1.26; Si -0.89 0.03 -2.18; Si -1.61 -1.64 0.59; Si 1.07 -1.64 -1.36; Si -1.60 1.70 0.60; Ni 2.54 0.06 -0.65; Ni -2.57 0.04 -0.67; Ni 0.06 -1.64 2.12; Ni 0.07 1.71 2.13; Ni 0.00 -3.27 0.00; Ni -0.02 3.38 0.02"}, "the highest saddle, in r²SCAN": {"on a hop in which": "an atom of Ni moves 2.69 Å", "that atom's nearest atoms' distances, Å": {"Si": [2.15, 2.22, 2.22, 2.49, 2.5, 2.76]}, "guest's nearest atoms' distances, Å": {"Si": [2.27, 2.29, 2.3, 2.34, 2.36, 2.41], "Ni": [2.6, 2.69, 2.69, 2.7]}, "guest's Bader charge, e": -0.57, "guest's Bader volume, Å³": 12.1, "guest's moment, μB": 0.0, "relaxation volume, Å³": -0.7, "atoms around the guest (x y z from it, Å)": "Si 1.67 -0.01 1.53; Si -1.59 -1.51 0.65; Si 0.95 1.67 -1.26; Si 0.71 -1.86 -1.22; Si -0.90 0.07 -2.18; Si -1.63 1.68 0.60; Ni 2.51 -0.04 -0.68; Ni -2.61 0.04 -0.68; Ni 0.07 1.68 2.11; Ni 0.07 -1.59 2.18; Ni -0.02 3.32 0.01"}, "path": {"about": "Energies here are r²SCAN's with the quicker settings, over form A, which is the lowest with the final ones. These hops can be repeated without end, and each round advances the guest by 1.67 Å along [0 1 0] on average.", "forms": {"A": {"energy, eV": 0.0, "form": "The guest is on a site of Ni, 0.04 Å from its centre. Empty site: Ni (4.1 Å from the guest)."}, "B": {"energy, eV": 0.0, "form": "The guest is on a site of Ni, 0.02 Å from its centre. Empty site: Ni (4.2 Å from the guest)."}, "C": {"energy, eV": 0.0, "form": "The guest is on a site of Ni, 0.04 Å from its centre. Empty site: Ni (2.7 Å from the guest)."}, "D": {"energy, eV": 0.0, "form": "The guest is on a site of Ni, 0.08 Å from its centre. Empty site: Ni (3.3 Å from the guest)."}, "E": {"energy, eV": 0.0, "form": "The guest is on a site of Ni, 0.0 Å from its centre. Empty site: Ni (4.3 Å from the guest)."}, "F": {"energy, eV": 0.0, "form": "The guest is on a site of Ni, 0.02 Å from its centre. Empty site: Ni (4.1 Å from the guest)."}, "G": {"energy, eV": 0.0, "form": "The guest is on a site of Ni, 0.02 Å from its centre. Empty site: Ni (2.7 Å from the guest)."}}, "hops": [{"from": "B", "to": "C", "in which": "an atom of Ni moves 2.69 Å", "top, eV": 2.51}, {"from": "C", "to": "D", "in which": "an atom of Ni moves 2.75 Å", "top, eV": 2.07}, {"from": "D", "to": "E", "in which": "an atom of Ni moves 2.69 Å", "top, eV": 2.51}, {"from": "E", "to": "F", "in which": "an atom of Ni moves 2.76 Å", "top, eV": 2.08}, {"from": "F", "to": "G", "in which": "an atom of Ni moves 2.75 Å", "top, eV": 2.08}, {"from": "G", "to": "F", "in which": "an atom of Ni moves 2.75 Å", "top, eV": 2.08}, {"from": "F", "to": "E", "in which": "an atom of Ni moves 2.76 Å", "top, eV": 2.08}, {"from": "E", "to": "D", "in which": "an atom of Ni moves 2.69 Å", "top, eV": 2.51}, {"from": "D", "to": "C", "in which": "an atom of Ni moves 2.75 Å", "top, eV": 2.07}, {"from": "C", "to": "C", "in which": "the guest moves 2.76 Å", "top, eV": 2.07}, {"from": "C", "to": "B", "in which": "an atom of Ni moves 2.69 Å", "top, eV": 2.51}]}, "notes_on_the_results": {"doubts": ["A host atom's hop limits the path, and atoms can take wrong sites well under its top. Cycles with two host atoms on wrong sites weren't tried, so the barrier is an upper bound."]}, "run_times": ["r²SCAN relaxation of the perfect supercell, in our DFT code (96 atoms): 26 s on 16 vCPUs (AMD EPYC).", "r²SCAN single points at the full cutoff, on the fine mesh with a search for lower electronic states, and on the coarse mesh, in our DFT code, 7 runs (95 to 96 atoms): 656 to 1,106 s each on 16 vCPUs (AMD EPYC).", "single points in PBEsol, RPBE, optB86b-vdW, in our DFT code, 3 runs (95 to 96 atoms): 66 to 316 s each on 8 vCPUs (AMD EPYC).", "relaxations of a reference crystal or molecule in each functional, in our DFT code, 6 runs (1 to 8 atoms): 6 to 66 s each on 8 vCPUs (AMD EPYC).", "a search for forms and paths with the learned potential PET-MAD-S 1.6, which only proposes structures (95 atoms): 482 s on 8 vCPUs (Intel Xeon).", "a stretch of the search for the lowest path, which is many r²SCAN relaxations and elastic bands, in our DFT code (95 atoms): 1,040 s on 16 vCPUs (AMD EPYC).", "a search for single sites' forms with the learned potential PET-MAD-S 1.6, which only proposes structures (95 atoms): 270 s on 4 vCPUs (AMD EPYC).", "r²SCAN relaxations of one site, in our DFT code (95 atoms): 79 s on 8 vCPUs (AMD EPYC)."]}